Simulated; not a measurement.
{"formula": "V5SiB2", "space_group": "I4/mcm", "property": "Bader charges", "method": {"name": "r²SCAN, with Bader's analysis of the density", "program": "our DFT code", "known_error": "In our tests on over 100 crystals, our DFT code's and VASP's mean charges of an element differed by 0.01 e in the median, and by about 0.3 e at most, in perchlorates, where our DFT code's match a calculation with all the electrons."}, "notes": ["Sites are numbered by element in the order of the structure's list, and are given only where an element's atoms differ by 0.05 e or more.", "A Bader charge is not an oxidation state: in a salt it's usually smaller, and in an alloy it also counts how the atoms share the space.", "Our own script averages the atoms' charges, and gives any maximum of the density on a bond between two like atoms of a non-metal or metalloid to those atoms.", "Electrons between the atoms, as in an electride, count as an atom's unless the density has a maximum there."], "structure": {"cell": {"a": 5.754, "c": 10.697}, "sites": [["V", "4c", 0, 0, 0], ["V", "16l", 0.1696, 0.6696, 0.1372], ["Si", "4a", 0, 0, 0.25], ["B", "8h", 0.3847, 0.8847, 0]], "relaxed_in": "r²SCAN", "starting_structure": "a measured one from the Crystallography Open Database"}, "values": {"mean_charges_e": {"V": 0.89, "Si": -1.65, "B": -1.41}, "charges_of_unlike_sites_e": {"V1": 0.82, "V2": 0.91}, "mean_basin_volumes_Å3": {"V": 10.0, "Si": 17.4, "B": 10.5}}, "ground_state": {"method": "r²SCAN", "program": "our DFT code", "energy_above_hull_meV_per_atom": 0, "magnetic_order": "none"}, "run_times": {"this_property": ["Our DFT code, r²SCAN single point with Bader charges (16 atoms, 600 k-points): 36 s on 4 vCPUs (AMD EPYC)."]}}